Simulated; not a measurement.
{"series": "Y on Si's site in 4H-SiC, at each charge, as a scatterer of heat", "what_changes": "the charge", "about": "These values are gathered from the members' own records, and the series may have further members that aren't given here. A pair of members is compared in the methods that have both. The methods disagree on it if two put it in opposite orders, each by more than any stated margin, and it's otherwise too close to tell if one is within that margin. Signs are counted likewise. A percentage is null where the mean size is within the margin. Agreement between methods doesn't show that they're right.", "quantities": [{"quantity": "the thermal resistivity that 1e20 defects per cm³ add at 300 K, in m K/kW", "methods_and_checks": ["Each value is from VASP's force constants in that method, our T-matrix for one defect, and phono3py's Boltzmann equation, with our own sum over the three lowest branches. HSE06 and PBEsol take part of their force constants from r²SCAN, so the three aren't independent. Scattering by free carriers is left out, and for dopants that give them the measured added resistivity is typically four times r²SCAN's. For other impurities r²SCAN's is typically off by a factor of 1.6, either way. Both missed our pass mark of 1.5. Defects nearly always lower the conductivity, so the tally of signs says little here."], "members": [{"member": "a charge of 0", "note": "It's rough in r²SCAN, for a reason that its own record gives. It's at 2a (0, 0, 0).", "r²SCAN": 5.34}, {"member": "a charge of −1", "note": "It's at 2a (0, 0, 0).", "r²SCAN": 4.36, "HSE06": 4.34, "PBEsol": 4.64}]}, {"quantity": "the fall in the conductivity, as a mean over directions, at 300 K with 1e20 defects per cm³, in per cent", "methods_and_checks": ["Each value is from VASP's force constants in that method, our T-matrix for one defect, and phono3py's Boltzmann equation, with our own sum over the three lowest branches. HSE06 and PBEsol take part of their force constants from r²SCAN, so the three aren't independent. Scattering by free carriers is left out, and for dopants that give them the measured added resistivity is typically four times r²SCAN's. For other impurities r²SCAN's is typically off by a factor of 1.6, either way. Both missed our pass mark of 1.5. Defects nearly always lower the conductivity, so the tally of signs says little here."], "members": [{"member": "a charge of 0", "note": "It's rough in r²SCAN, for a reason that its own record gives. It's at 2a (0, 0, 0).", "r²SCAN": 68.8}, {"member": "a charge of −1", "note": "It's at 2a (0, 0, 0).", "r²SCAN": 64.3, "HSE06": 66.3, "PBEsol": 65.8}]}, {"quantity": "the guest's mean stiffness against being moved alone, as a change in per cent from that of the atom that it replaces", "methods_and_checks": ["Each value is from VASP's force constants in that method, our T-matrix for one defect, and phono3py's Boltzmann equation, with our own sum over the three lowest branches. HSE06 and PBEsol take part of their force constants from r²SCAN, so the three aren't independent. Scattering by free carriers is left out, and for dopants that give them the measured added resistivity is typically four times r²SCAN's. For other impurities r²SCAN's is typically off by a factor of 1.6, either way. Both missed our pass mark of 1.5."], "members": [{"member": "a charge of 0", "note": "It's rough in r²SCAN, for a reason that its own record gives. It's at 2a (0, 0, 0).", "r²SCAN": -27.0}, {"member": "a charge of −1", "note": "It's at 2a (0, 0, 0).", "r²SCAN": -18.0, "HSE06": -19.0, "PBEsol": -18.0}]}]}